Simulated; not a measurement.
{"formula": "Y(OH)2Cl", "space_group": "P2_1/m", "property": "refractive index and optical absorption", "method": {"name": "r²SCAN+rVV10 by independent particles, moved to HSE06's gap, without excitons, local fields, phonons or spin–orbit coupling", "program": "dft", "known_error": "In our tests on 54 crystals with direct gaps over 1.2 eV, it missed the refractive index measured below the gap by 3% on average, while Abbe numbers were about a quarter too high, and absorption near the edge was often only half the measured."}, "notes": ["Local fields would lower the index and the absorption most for light polarised perpendicular to its layers. In our tests on four layered semiconductors, that index less the one within the layers was 0.2 to 0.6 too high, so a large birefringence may be half the real one, and a small one many times too small or of the wrong sign.", "The onsets share the error of HSE06's gap. In our tests on 19 crystals other than halides to which it gave over 6 eV, HSE06 missed the measured gap, mostly an edge of absorption, by 0.65 eV on average, and was usually too narrow.", "The remaining notes are on the crystal's structure and ground state.", "The gap in r²SCAN+rVV10 is typically 20 to 30% too narrow, by our tests."], "values": {"refractive_index_at_long_wavelengths": 1.8, "electronic_permittivity": 3.25, "refractive_index_at_589_nm": 1.83, "refractive_index_at_589_nm_by_polarisation": {"nearly perpendicular to the bc plane": 1.79, "along b": 1.84, "at 6° from c": 1.85}, "birefringence_at_long_wavelengths": 0.056, "birefringence_at_589_nm": 0.058, "abbe_number": 53, "onset_of_direct_absorption_at_1_per_μm_eV": 7.06, "onset_above_band_gap_eV": 0.86, "onset_of_direct_absorption_at_10_per_μm_eV": 7.28, "direct_absorption_at_589_nm_per_μm": 0, "efficiency_of_an_ideal_solar_cell_0.5_μm_thick_by_direct_absorption_percent": 0.0}, "structure": {"cell": {"a": 6.14, "b": 3.624, "c": 6.593, "beta": 107.74}, "sites": [["Y", "2e", 0.2106, 0.25, 0.3842], ["O", "2e", 0.0527, 0.25, 0.6623], ["O", "2e", 0.6033, 0.25, 0.4101], ["H", "2e", 0.1551, 0.25, 0.8067], ["H", "2e", 0.622, 0.25, 0.2695], ["Cl", "2e", 0.7339, 0.25, 0.9317]], "relaxed_in": "r²SCAN+rVV10", "starting_structure": "a calculated one, made by putting other elements into a structure from the Materials Project or the Crystallography Open Database and relaxing it with the learned potential PET-OMat"}, "ground_state": {"method": "r²SCAN+rVV10", "program": "dft", "energy_above_hull_meV_per_atom": 0, "magnetic_order": "none"}, "notes_on_the_results": {"notes": ["Every transition is moved up by 1.01 eV, which makes the least direct gap 6.20 eV, as in HSE06. That is also its band gap.", "The transition across r²SCAN+rVV10's least direct gap, at Γ, is forbidden or nearly so: its Kane energy 2|p|²/m is under 0.01 eV. The first transition at that point whose mean Kane energy is 1 eV or more lies 0.88 eV higher.", "Direct absorption that is under 1 per μm, but can still matter in a thick piece, begins at the least direct gap of 6.20 eV.", "Some polarisation reaches 1 per μm at 6.94 eV, and at 7.14 eV all of them do, a spread of 0.20 eV. The first polarisation lies at 33° from a and the last at 7° from c, 67° apart.", "Up to 13 eV, the mean ε₂, smoothed by 0.1 eV, has a peak of 5.9 at 9.2 eV."]}, "run_times": {"this_property": ["HSE06 single point with band energies (12 atoms, 45 k-points, bands at 3 k-points): 7 s on 16 vCPUs (AMD EPYC).", "r²SCAN+rVV10 single point with independent-particle optics (12 atoms, 120 k-points, 60-point k-mesh for the optics, 75 bands, k·p interpolation between the k-points): 57 s on 4 vCPUs (Intel Xeon).", "r²SCAN+rVV10 single point with independent-particle optics (12 atoms, 120 k-points, 1 k-point for the optics, 32 empty bands): 32 s on 4 vCPUs (Intel Xeon).", "Together these used 7.8 vCPU-minutes."]}}